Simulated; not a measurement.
{"formula": "CdTe", "space_group": "F-43m", "property": "the gap in a hybrid made for molecules, with unscreened exchange at long range", "method": {"name": "a long-range corrected hybrid, starting from the crystal as relaxed in r²SCAN+rVV10", "program": "dft", "settings": {"hybrid": "LC-wPBE"}, "run_in": "LC-ωPBE", "as_run": ["The DFT code calculated the crystal as relaxed in r²SCAN+rVV10, with no atom moved, in LC-ωPBE, which has no exact exchange at short range and 100% at long range, on PBE."], "in_general": "CAM-B3LYP (Yanai et al., 2004) and LC-ωPBE (Vydrov and Scuseria, 2006) lack a crystal's screening. Spin–orbit coupling and zero-point motion are left out. Allowing for those, in our tests CAM-B3LYP's gaps were 1 to 3 eV too wide in semiconductors and main-group oxides, and LC-ωPBE's 4 to 5, reaching 5 and 7 with partly filled d shells. CAM-B3LYP was within about 1 eV in alkali halides and alkaline-earth fluorides. The DFT code gives the levels and the moments. Our own scripts find the band edges, taking levels between the k-mesh's points from a like hybrid of shorter range.", "caveats": ["Spin–orbit coupling, which is left out, may narrow this gap. In our tests on 257 tellurides, pooled over methods from PBE and r²SCAN to hybrids and G₀W₀, it took 0.2 eV off the gap in the median, and up to 0.6."]}, "notes": ["The DFT code calculated the crystal as relaxed in r²SCAN+rVV10, with no atom moved, in LC-ωPBE, which has no exact exchange at short range and 100% at long range, on PBE."], "structure": {"cell": {"a": 6.52}, "sites": [["Cd", "4a", 0, 0, 0], ["Te", "4c", 0.25, 0.25, 0.25]], "relaxed_in": "r²SCAN+rVV10", "starting_structure": "a measured one from the Crystallography Open Database"}, "values": {"band_gap_by_LC-ωPBE_in_eV": 5.94}, "notes_on_the_results": {"notes": ["Band gap (LC-ωPBE): 5.94 eV, direct, at Γ. Spin–orbit coupling, which is left out, may narrow this gap. In our tests on 257 tellurides, pooled over methods from PBE and r²SCAN to hybrids and G₀W₀, it took 0.2 eV off the gap in the median, and up to 0.6. r²SCAN+rVV10's own gap is 1.17 eV, and direct."]}, "run_times": {"this_calculation": ["LC-ωPBE single point (2 atoms, 6×6×6 k-mesh): 21 s on 16 vCPUs (Intel Xeon)."]}}